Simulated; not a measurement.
{"formula": "Ca4Al6O12(SO4)", "space_group": "I-43m", "property": "electric field gradients and quadrupole couplings", "method": {"name": "r²SCAN", "program": "dft", "known_error": "In our tests on 74 crystals, 83 quadrupole couplings of various elements lay typically 10% from the measured ones, and within 25% four times in five, though small ones can be far off."}, "notes": ["The gradients are for atoms at rest. Vzz is the tensor's principal value of largest size. A coupling is the size of eQVzz/h, for the isotope's tabulated quadrupole moment Q (Stone, IAEA, INDC(NDS)-0833, 2021). A site's number counts its element's sites in the structure's order.", "The remaining notes are on the crystal's structure and ground state.", "The gap in r²SCAN is typically 20 to 30% too narrow, by our tests."], "caution": "Some of these results are doubtful; see the notes after them.", "values": {"sites": {"Ca": {"Vzz_1e21_V_per_m2": 3.7, "asymmetry": 0.0, "isotope": "43Ca", "quadrupole_coupling_size_MHz": 3.65, "highest_NQR_line_MHz": 0.783}, "Al": {"Vzz_1e21_V_per_m2": 1.61, "asymmetry": 0.0, "Vzz_axis": "along ⟨100⟩", "isotope": "27Al", "quadrupole_coupling_size_MHz": 5.72, "highest_NQR_line_MHz": 1.72}, "S": {"Vzz_1e21_V_per_m2": 0.0}, "O1": {"Vzz_1e21_V_per_m2": 14.1, "asymmetry": 0.0, "isotope": "17O", "quadrupole_coupling_size_MHz": 8.71, "highest_NQR_line_MHz": 2.61}, "O2": {"Vzz_1e21_V_per_m2": 2.06, "asymmetry": 0.92, "isotope": "17O", "quadrupole_coupling_size_MHz": 1.27, "highest_NQR_line_MHz": 0.341}}}, "structure": {"cell": {"a": 9.328}, "sites": [["Ca", "8c", 0.2644, 0.2644, 0.2644], ["Al", "12d", 0.25, 0.5, 0], ["S", "2a", 0, 0, 0], ["O", "8c", 0.4082, 0.4082, 0.4082], ["O", "24g", 0.157, 0.157, 0.4627]], "relaxed_in": "r²SCAN", "starting_structure": "a calculated one from the Materials Project"}, "ground_state": {"method": "r²SCAN", "program": "dft", "energy_above_hull_meV_per_atom": 53, "magnetic_order": "none"}, "notes_on_the_results": {"notes": ["Among the atoms of Al, Vzz lies along 3 different directions.", "By Löwdin's projections, Al's p orbital along the axis of Vzz holds 0.37 electrons, and the two across it 0.42 each on average. These counts move charge from anions to cations, so they compare only between sites with like neighbours, and to about 0.03 electron. In our tests an imbalance of under 0.2 electron followed the gradient poorly.", "Where the asymmetry is near 1, Vzz's sign and axis say little.", "The remaining notes are on the crystal's structure and ground state.", "Another structure of this formula, one from the Materials Project in space group Aem2, lies 43 meV per atom below the crystal."]}, "run_times": {"this_property": ["r²SCAN single point with electric field gradients (27 atoms, 5×5×5 k-mesh): 22 s on 4 vCPUs (Intel Xeon).", "r²SCAN single point (27 atoms, 5×5×5 k-mesh): 35 s on 4 vCPUs (Intel Xeon).", "Together these used 3.8 vCPU-minutes."]}}